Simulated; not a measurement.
{"formula": "Sc6Au2ON", "space_group": "Fm-3m", "property": "Bader charges", "method": {"name": "r²SCAN, with Bader's analysis of the density", "program": "our DFT code", "known_error": "In our tests on over 100 crystals, our DFT code's and VASP's mean charges of an element differed by 0.01 e in the median, and by about 0.3 e at most, in perchlorates, where our DFT code's match a calculation with all the electrons."}, "notes": ["A Bader charge is not an oxidation state: in a salt it's usually smaller, and in an alloy it also counts how the atoms share the space.", "Our own script averages the atoms' charges, and gives any maximum of the density on a bond between two like atoms of a non-metal or metalloid to those atoms.", "Electrons between the atoms, as in an electride, count as an atom's unless the density has a maximum there.", "The values leave out spin–orbit coupling."], "values": {"mean_charges_e": {"Sc": 1.57, "Au": -2.93, "O": -1.55, "N": -2.01}, "mean_basin_volumes_Å3": {"Sc": 11.1, "Au": 37.2, "O": 11.9, "N": 13.4}}, "structure": {"cell": {"a": 8.735}, "sites": [["Sc", "24e", 0.2521, 0, 0], ["Au", "8c", 0.25, 0.25, 0.25], ["O", "4a", 0, 0, 0], ["N", "4b", 0.5, 0.5, 0.5]], "relaxed_in": "r²SCAN", "starting_structure": "a calculated one from the Alexandria database"}, "ground_state": {"method": "r²SCAN", "program": "our DFT code", "energy_above_hull_meV_per_atom": 32, "magnetic_order": "none"}, "run_times": {"this_property": ["Our DFT code, r²SCAN single point with Bader charges (10 atoms, 8×8×8 k-mesh): 12 s on 4 vCPUs (AMD EPYC)."]}}